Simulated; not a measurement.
{"formula": "Tl3VS4", "space_group": "I-43m", "property": "refractive index and optical absorption", "method": {"name": "r²SCAN+rVV10 by independent particles, moved to HSE06's gap, without excitons, local fields, phonons or spin–orbit coupling", "program": "dft", "known_error": "In our tests on 54 crystals with direct gaps over 1.2 eV, it missed the refractive index measured below the gap by 3% on average, while Abbe numbers were about a quarter too high, and absorption near the edge was often only half the measured."}, "notes": ["If p, d or f levels of Tl form a band edge, spin–orbit coupling mixes them, which can brighten a weak or forbidden transition, though not one that parity forbids.", "The onsets share the error of HSE06's gap. We have no test on such crystals, and in our tests on other compounds of early transition metals HSE06 was usually wider than the measured gap, mostly an edge of absorption, by 0.4 to 1.0 eV.", "The remaining notes are on the crystal's structure and ground state.", "The gap in r²SCAN+rVV10 is typically 20 to 30% too narrow, by our tests."], "caution": "Some of these results are doubtful; see the notes after them.", "structure": {"cell": {"a": 7.503}, "sites": [["Tl", "6b", 0, 0.5, 0.5], ["V", "2a", 0, 0, 0], ["S", "8c", 0.1657, 0.1657, 0.1657]], "relaxed_in": "r²SCAN+rVV10", "starting_structure": "a measured one from the Crystallography Open Database"}, "values": {"refractive_index_at_long_wavelengths": 2.77, "electronic_permittivity": 7.69, "refractive_index_at_589_nm": 3.11, "abbe_number": null, "onset_of_direct_absorption_at_1_per_μm_eV": 2.73, "onset_above_band_gap_eV": 0.0, "onset_of_direct_absorption_at_10_per_μm_eV": 2.88, "direct_absorption_at_589_nm_per_μm": 0, "efficiency_of_an_ideal_solar_cell_0.5_μm_thick_by_direct_absorption_percent": 8.2}, "ground_state": {"method": "r²SCAN+rVV10", "program": "dft", "energy_above_hull_meV_per_atom": 0, "magnetic_order": "none"}, "notes_on_the_results": {"notes": ["Every transition is moved up by 0.62 eV, which makes the least direct gap 2.73 eV, as in HSE06. That is also its band gap.", "The transition across r²SCAN+rVV10's least direct gap, at N, is weak: its Kane energy 2|p|²/m is 0.58 eV, as a mean over polarisations. The first transition at that point whose mean Kane energy is 1 eV or more lies 0.74 eV higher.", "Up to 10 eV, the mean ε₂, smoothed, has 5 peaks, of which the lowest in energy and the most prominent are 14 at 3.5 eV, 10 at 5.6 eV, 8.0 at 6.6 eV and 5.4 at 8.2 eV.", "The index rises by 0.3922 from 656 to 486 nm, for an Abbe number of 5.4, which doesn't count, since the crystal absorbs at or near those wavelengths.", "Sunlight (AM1.5G) offers 3.7 mA/cm² above the band gap of 2.73 eV, of which a film 500 nm thick on a mirror, with no reflection at its front, absorbs 3.6. With only the radiative loss of a perfect absorber with that gap, a film's efficiency would be 8.2%."]}, "run_times": {"this_property": ["HSE06 single point (8 atoms, 4×4×4 k-mesh): 8 s on 16 vCPUs (AMD EPYC).", "r²SCAN+rVV10 single point with independent-particle optics, 2 runs (8 atoms, 5×5×5 k-mesh): 9 s (1 k-point for the optics, 20 empty bands) and 32 s (44 empty bands) on 4 vCPUs (AMD EPYC).", "Together these used 4.9 vCPU-minutes."]}}